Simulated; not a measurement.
{"formula": "CsRb2CuCl5", "space_group": "I422", "property": "magnetic ground state among collinear orders", "method": {"name": "r²SCAN+U+rVV10 (U = 3 eV on Cu)", "program": "dft", "known_error": "It can choose the wrong order, or give one to a crystal that really has none, and on three antiferromagnets of divalent Cu in our tests, r²SCAN with a U made the strongest coupling 1.3 to 1.9 times the measured one. Its competing phases and elements may have used any of our builds. Put on one zero, their energies agreed within 0.13 meV per atom in nine of ten, but about one magnetic run in fifty ended in another state."}, "notes": ["The moments are spins alone, and a site's is that within a sphere whose radius is about 0.4 of its atom's shortest bond.", "A label such as Cl2 counts that element's sites, in the structure's order.", "In our tests on five chlorides and bromides, the gap in r²SCAN with a U was up to 1.5 eV too narrow.", "With a U, an order of the d orbitals can distort a crystal far more than it really does."], "caution": "Some of these results are doubtful; see the notes after them.", "structure": {"cell": {"a": 8.745, "c": 14.343}, "sites": [["Cs", "2a", 0, 0, 0], ["Cs", "2b", 0, 0, 0.5], ["Rb", "8j", 0.1647, 0.6647, 0.25], ["Cu", "4c", 0, 0.5, 0], ["Cl", "4e", 0, 0, 0.2595], ["Cl", "16k", 0.1241, 0.3481, 0.1006]], "relaxed_in": "r²SCAN+U+rVV10 (U = 3 eV on Cu)", "starting_structure": "a calculated one from the Alexandria database"}, "values": {"magnetic_order": "ferromagnetic", "kind_of_order_is_decided_in_this_method": false, "net_moment_μB_per_formula_unit": 1.0, "magnetisation_T": 0.042, "site_moments_μB": {"Cu": 0.62, "Cl2": 0.06}, "list_of_orders": [{"order": "parallel spins", "energy_meV_per_magnetic_atom": 0}, {"order": "spins opposed in none of the Cu–Cu pairs at 6.18 Å and all at 7.17 Å", "energy_meV_per_magnetic_atom": 0.1}, {"order": "spins opposed in half of the Cu–Cu pairs at 6.18 Å and all at 7.17 Å", "energy_meV_per_magnetic_atom": 0.1}, {"order": "spins opposed in half of the Cu–Cu pairs at 6.18 Å and half at 7.17 Å", "energy_meV_per_magnetic_atom": 0.1}, {"order": "spins opposed in all of the Cu–Cu pairs at 6.18 Å and all at 7.17 Å", "energy_meV_per_magnetic_atom": 0.1}]}, "ground_state": {"method": "r²SCAN+U+rVV10", "program": "dft", "energy_above_hull_meV_per_atom": 10}, "notes_on_the_results": {"notes": ["By their coarse meshes of k-points, the list's energies can be several meV off.", "The lowest orders that were compared lie within 1 meV per magnetic atom of each other, so in this method the crystal would order only below about 10 K, if at all, unless other pairs of spins couple more strongly.", "The crystal's relaxation began in space group I4/mcm with 18 atoms in the primitive cell, and didn't keep that symmetry.", "The magnetic order is undecided, since the lowest states are too close to rank with confidence. One of them has opposed spins and no net moment, and the values are for another.", "This is the lowest state found from eight collinear starts. The list's distances and energies, per Cu, are from rougher runs with fewer k-points, on the structure relaxed from parallel spins. The list leaves out further states, from +0.1 up.", "The electrons with a U may settle in several states, and this is the lowest that a search found in this cell. The orbitals with a U have less symmetry than the starting structure, and the atoms were free to follow. A run that starts from free atoms' orbitals, with high parallel spins, ends instead in a metal. That lies 31 meV per atom above the lowest state that a search of the orbitals finds, with both on a starting guess that a learned potential had relaxed and DFT hadn't."]}}